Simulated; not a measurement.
{"material": "amorphous Ta₂O₅", "defect": "Mo in place of Ta", "method": "These results are calculated by density functional theory, in the hybrid HSE06 unless a key names another functional. The film is modelled by 6 periodic cells, with no surface, which were chosen from 8 for a low energy and a wide gap. First the learned potential PET-MAD-S 1.6 quenched them from the melt at about 70 K/ps, with springs to keep hot anions from pairing. r²SCAN then aged each by keeping whichever of over 100 local disturbances lowered it, and r²SCAN+rVV10 relaxed it to zero stress. Plain r²SCAN then relaxed its atoms once more. Each site is a random Ta atom of a cell. The film only relaxes about the defect, and isn't melted or annealed with it, so an impurity that was there during growth may be bonded otherwise. Our plane-wave PAW DFT code relaxed each charge at fixed volume and spin, first in r²SCAN (500 eV) from distorted starts and from the neighbouring charges' structures, and then in HSE06 (450 eV) from the best of those, at Γ. Spin–orbit coupling and zero-point motion are left out. Charged cells have Kumagai and Oba's correction, and vertical levels that of Gake et al., both in our own code, with the film's dielectric constants from perturbation theory in r²SCAN, at Γ in one to three of its cells.", "known_error": "In our tests, mostly on vacancies, H and main-group guests in oxides and nitrides, a site's thermodynamic level in HSE06 moved by 0.05 eV in VASP at the same structures (root mean square), by 0.2 in a cell four times as large, and by 0.2 with 60% more starts, which moved a mean of six sites by 0.1. Most hardly moved, and a few by 1 eV or more. Those starts moved HSE06's vertical levels by 0.4 eV, and formation energies in both HSE06 and r²SCAN by 0.2, apart from two sites in Si₃N₄. Where we compared them, HSE06's gaps of such cells lay from about 1.5 eV under measured ones (SiO₂ and AlN) to about 1 over (Nb₂O₅), so whether a level near an edge is in a real film's gap isn't settled.", "check_against_measurements": "In HSE06, eleven vertical levels in amorphous oxides were 0.9 eV from measured absorption, photoemission and detrapping energies (root mean square), which misses our bar of 0.6, though an absorption also has the attraction that these leave out. The error in a change was 1.2 eV, against 2.1 for predicting none. HSE06's thermodynamic levels in two silicate glasses failed against redox potentials in melts: under 80% of pairs were in order, and changes were worse than predicting none. A melt compensates each charge and these cells don't, and the errors follow the defect's charge, by about 1 eV for each unit.", "definitions": "A level is the Fermi level at which two relaxed charges are equal in energy, whatever barrier lies between them. A vertical level keeps the atoms of its first charge, and has no attraction between electron and hole. Each method's edges are its own highest filled and lowest empty levels of the same cell with nothing added. They can be tail states, and they and the film's own traps can lie on the miscoordinated atoms that a fast quench leaves. U is the level at which a charge gains an electron less that at which it loses one. It is given only at sites where every carrier is on or beside the defect, and the spin on the Mo changes in both steps with no bond between anions made or broken, so its mean needn't be the difference of the mean levels. A carrier counts as spread if under about half of it lies in a sphere of 15 atoms' volume. So small a cell can't hold a shallow, hydrogen-like state. A state with no unpaired electron is spin-restricted. Each method has its own state of each charge, which is the lowest that it found, except that one with a spread carrier has to be 0.7 eV lower to count, and one with a carrier trapped elsewhere 0.5 eV. Charges that weren't tried can be lower, as the film itself can trap further carriers. A bond is any contact within 0.45 Å of the covalent radii's sum that no third atom bridges at over 80°. Formation energies have the Fermi level at the method's own valence edge, and exchange atoms with bcc Mo and bcc Ta. They leave out what the glass itself gained, where undoing the defect shows a gain. If the Mo held all the change, its formal valence would be the charge plus 5. An atom's spin or share is that in its Voronoi cell.", "charges_tried": ["+1", "0", "−1", "−2"], "site": "3 of 6", "place_angstrom": [10.14, 9.24, 7.38], "bonds_of_the_Ta_that_was_there_in_r2scan": "O at 1.91, O at 2.02, O at 2.04, O at 2.05, O at 2.07, O at 2.09, O at 2.13 Å", "the_host_cells_atoms_by_number_of_bonds_in_r2scan": {"O": {"2": 53, "3": 22}, "Ta": {"5": 11, "6": 16, "7": 3}}, "structure_before_relaxing_made_from_the_r2scan_host": {"lattice_angstrom": [[11.624, -0.407, 0.183], [-0.397, 11.579, -0.076], [0.184, -0.077, 10.814]], "positions_angstrom": {"O1": [2.91, 5.74, 5.23], "O2": [9.47, 3.87, 9.41], "O3": [9.46, 6.57, 5.04], "O4": [4.05, 11.35, 11.11], "O5": [1.87, 8.79, 4.01], "O6": [4.8, 4.68, 3.79], "O7": [8.58, 9.22, 6.25], "O8": [9.9, 10.97, 2.96], "O9": [0.18, 5.49, 5.6], "O10": [2.19, 9.93, 1.69], "O11": [-0.23, 8.32, 6.18], "O12": [9.39, 3.57, 1.46], "O13": [-0.16, 4.14, 3.32], "O14": [2.23, 11.22, 5.72], "O15": [3.24, 1.93, 1.43], "O16": [4.48, 6.99, 6.96], "O17": [4.44, 8.81, 9.88], "O18": [5.48, 8.97, 5.09], "O19": [1.56, 3.87, 1.14], "O20": [4.92, 6.21, 9.63], "O21": [5.24, 0.93, 8.6], "O22": [9.74, 9.31, 0.92], "O23": [8.48, 1.84, 3.33], "O24": [10.16, 2.31, 7.24], "O25": [7.59, 8.34, 3.46], "O26": [4.18, 1.59, 3.75], "O27": [10.09, -0.37, 7.92], "O28": [4.41, 3.44, 9.27], "O29": [1.49, 6.33, 2.96], "O30": [11.2, 1.51, 1.53], "O31": [-0.09, 6.08, 8.19], "O32": [5.13, 4.33, 6.66], "O33": [-0.27, 8.4, 2.58], "O34": [5.94, 2.55, 2.35], "O35": [7.23, 10.84, 2.43], "O36": [6.73, 3.68, 8.77], "O37": [1.76, 13.21, -1.05], "O38": [2.32, 7.27, 9.05], "O39": [6.88, 7.98, 7.79], "O40": [6.9, 8.16, 10.64], "O41": [7.65, 4.67, 3.51], "O42": [7.25, 4.02, 0.59], "O43": [9.58, 0.05, 10.85], "O44": [4.47, 10.83, 3.06], "O45": [11.07, 4.9, 0.4], "O46": [9.02, 6.4, 2.07], "O47": [0.69, 7.58, 11.17], "O48": [9.08, 4.74, 6.98], "O49": [2.39, 8.75, 6.8], "O50": [6.99, 10.84, 4.9], "O51": [8.37, 1.56, 9.04], "O52": [4.29, 4.05, 0.85], "O53": [3.9, 2.04, 6.41], "O54": [9.53, 7.35, 7.84], "O55": [-0.35, 10.74, 5.89], "O56": [5.95, 5.96, 11.87], "O57": [0.88, 0.93, 7.91], "O58": [3.18, -1.08, 8.9], "O59": [7.08, 11.04, 7.51], "O60": [3.07, 7.34, 1.13], "O61": [5.25, 8.53, 2.11], "O62": [0.72, -0.31, 0.19], "O63": [7.61, 5.75, 9.79], "O64": [0.04, 9.92, 8.49], "O65": [0.96, 2.04, 5.49], "O66": [4.92, 9.73, 7.63], "O67": [6.52, 6.42, 5.03], "O68": [2.02, 0.41, 3.39], "O69": [6.92, -0.78, 10.13], "O70": [1.96, 4.55, 9.61], "O71": [7.03, 2.34, 6.74], "O72": [9.84, 0.5, 5.37], "O73": [8.9, 9.35, 9.11], "O74": [9.72, 6.78, 10.38], "O75": [2.49, 3.43, 3.85], "Ta76": [10.29, 7.63, 1.27], "Ta77": [10.3, 11.22, 1.13], "Ta78": [0.98, 6.12, 9.67], "Ta79": [8.75, 0.09, 3.91], "Ta80": [5.81, 4.73, 10.26], "Ta81": [4.82, 5.68, 5.52], "Ta82": [10.43, 6.03, 6.7], "Ta83": [1.26, 9.54, 5.57], "Ta84": [11.37, 3.35, 1.74], "Ta85": [1.44, 5.05, 4.26], "Ta86": [9.15, 4.9, 10.83], "Ta87": [5.32, 2.56, 7.62], "Ta88": [5.12, -0.74, 9.55], "Ta89": [1.64, 8.18, 2.1], "Ta90": [2.95, 3.08, 10.59], "Ta91": [7.98, 7.63, 9.27], "Ta92": [4.91, 7.6, 0.51], "Ta93": [6.03, 9.7, 3.36], "Ta94": [8.53, -0.27, 9.2], "Ta95": [7.65, 3.27, 2.39], "Ta96": [1.54, -0.26, 9.19], "Ta97": [6.67, 9.5, 6.53], "Ta98": [4.18, 3.25, 2.73], "Ta99": [2.67, 1.37, 5.02], "Ta100": [3.47, 0.06, 2.2], "Ta101": [11.16, 0.83, 6.7], "Ta102": [8.04, 6.6, 3.88], "Ta103": [8.47, 3.08, 7.84], "Ta104": [3.69, 8.22, 8.07], "Mo105": [10.14, 9.24, 7.38]}}, "gap_in_hse06_ev": 4.79, "gap_in_r2scan_ev": 3.71, "levels": [{"charges": "+1/0", "above_valence_edge_in_hse06_ev": 2.98, "below_conduction_edge_in_hse06_ev": 1.81, "above_valence_edge_in_r2scan_ev": 2.41}, {"charges": "0/−1", "above_valence_edge_in_hse06_ev": 3.28, "below_conduction_edge_in_hse06_ev": 1.51, "above_valence_edge_in_r2scan_ev": 2.68}, {"charges": "−1/−2", "above_valence_edge_in_hse06_ev": 4.67, "below_conduction_edge_in_hse06_ev": 0.12, "above_valence_edge_in_r2scan_ev": 3.92}], "vertical_levels": [{"from_charge": "+1", "to_charge": "0", "above_valence_edge_in_hse06_ev": 4.08, "below_conduction_edge_in_hse06_ev": 0.71}, {"from_charge": "0", "to_charge": "+1", "above_valence_edge_in_hse06_ev": 1.92, "below_conduction_edge_in_hse06_ev": 2.88}, {"from_charge": "0", "to_charge": "−1", "above_valence_edge_in_hse06_ev": 4.28, "below_conduction_edge_in_hse06_ev": 0.52}, {"from_charge": "−1", "to_charge": "0", "above_valence_edge_in_hse06_ev": 2.3, "below_conduction_edge_in_hse06_ev": 2.5}, {"from_charge": "−2", "to_charge": "−1", "above_valence_edge_in_hse06_ev": 3.02, "below_conduction_edge_in_hse06_ev": 1.77}], "u_by_charge_in_hse06_ev": {"0": 0.3, "−1": 1.4}, "states_in_hse06": [{"charge": "+1", "unpaired_electrons": 0, "lowest_of_the_charges_tried_at_fermi_levels": "below 2.98 eV", "formation_energy_in_r2scan_ev": 1.76, "correction_included_in_hse06_ev": 0.05, "bonds_of_the_added_Mo": "O at 1.75, O at 1.98, O at 1.98, O at 1.99, O at 2.02, O at 2.02, O at 2.09 Å", "unpaired_electrons_tried_in_either_method": [0], "starts": {"HSE06": 1, "r²SCAN": 6}, "largest_force_ev_per_angstrom": 0.02, "relaxed_positions_of_atoms_that_moved_over_0.15_angstrom": {"O7": [8.73, 9.26, 6.33], "O39": [6.99, 7.96, 7.69]}}, {"charge": "0", "unpaired_electrons": 1, "carriers": "on or beside the defect", "lowest_of_the_charges_tried_at_fermi_levels": "above 2.98 eV and below 3.28 eV", "formation_energy_in_r2scan_ev": 4.17, "bonds_of_the_added_Mo": "O at 1.91, O at 1.95, O at 2.00, O at 2.00, O at 2.05, O at 2.11, O at 2.12 Å", "atoms_with_most_spin": [{"atom": "Mo105", "spin": 0.77}], "unpaired_electrons_tried_in_either_method": [1], "starts": {"HSE06": 1, "r²SCAN": 7}, "largest_force_ev_per_angstrom": 0.022}, {"charge": "−1", "unpaired_electrons": 2, "carriers": "on or beside the defect", "lowest_of_the_charges_tried_at_fermi_levels": "above 3.28 eV and below 4.67 eV", "formation_energy_in_r2scan_ev": 6.85, "correction_included_in_hse06_ev": 0.09, "bonds_of_the_added_Mo": "O at 2.05, O at 2.05, O at 2.06, O at 2.06, O at 2.06, O at 2.12, O at 2.13 Å", "atoms_with_most_spin": [{"atom": "Mo105", "spin": 1.56}], "unpaired_electrons_tried_in_either_method": [0, 2], "starts": {"HSE06": 1, "r²SCAN": 11}, "largest_force_ev_per_angstrom": 0.043}, {"charge": "−2", "unpaired_electrons": 3, "carriers": "on or beside the defect", "lowest_of_the_charges_tried_at_fermi_levels": "above 4.67 eV", "formation_energy_in_r2scan_ev": 10.78, "correction_included_in_hse06_ev": 0.28, "bonds_of_the_added_Mo": "O at 2.04, O at 2.05, O at 2.06, O at 2.07, O at 2.24, O at 2.25, O at 2.64 Å", "atoms_with_most_spin": [{"atom": "Mo105", "spin": 2.32}], "other_minima": [{"uncorrected_energy_over_this_in_hse06_ev": 0.14, "unpaired_electrons": 1}], "unpaired_electrons_tried_in_either_method": [1, 3], "starts": {"HSE06": 2, "r²SCAN": 12}, "largest_force_ev_per_angstrom": 0.013, "relaxed_positions_of_atoms_that_moved_over_0.15_angstrom": {"O7": [8.48, 9.13, 6.16], "O48": [9.1, 4.58, 6.8], "O54": [9.28, 6.97, 7.85], "O55": [-0.27, 10.77, 5.74], "O64": [0.21, 9.97, 8.31], "Mo105": [10.18, 9.4, 7.32]}}]}